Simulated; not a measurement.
{"formula": "Y3Cu5Al6", "space_group": "Pmmn", "property": "plasma frequency and Fermi velocity", "method": {"name": "r²SCAN", "program": "The DFT code and BoltzTraP2 26.3.1", "known_error": "In our tests on 28 metals, its plasma frequencies missed the measured ones by 13% in the median and were mostly too high, most of all in the magnets Fe and FeSn, at 1.7 and 2.6 times the measured."}, "notes": ["BoltzTraP2 interpolated the bands from 555 irreducible k-points. The sums over the Fermi surface are at 300 K, without spin–orbit coupling. The plasma frequency is Drude's, unscreened. All electrons are taken to have one mean free path λ, which isn't calculated. Correlations that make electrons heavier are left out."], "structure": {"origin_choice": 2, "cell": {"a": 4.141, "b": 12.39, "c": 9.329}, "sites": [["Y", "2a", 0.25, 0.25, 0.2421], ["Y", "4e", 0.25, 0.5533, 0.2588], ["Cu", "2a", 0.25, 0.25, 0.7153], ["Cu", "4e", 0.25, 0.1387, 0.9577], ["Cu", "4e", 0.25, 0.5927, 0.6362], ["Al", "2b", 0.25, 0.75, 0.0736], ["Al", "2b", 0.25, 0.75, 0.4677], ["Al", "4e", 0.25, 0.0987, 0.5143], ["Al", "4e", 0.25, 0.568, 0.9183]], "relaxed_in": "r²SCAN", "starting_structure": "a calculated one from the Alexandria database"}, "values": {"plasma_frequency_eV": 2.97, "rms_fermi_velocity_1e5_m_per_s": 4.05, "resistivity_times_mean_free_path_1e-16_ohm_m2": 24.8, "lowest_plasma_frequency_eV": 1.8, "highest_plasma_frequency_eV": 4.01, "resistivity_times_mean_free_path_along_best_axis_1e-16_ohm_m2": 14.6, "resistivity_times_mean_free_path_along_worst_axis_1e-16_ohm_m2": 53.0}, "ground_state": {"method": "r²SCAN", "program": "dft", "energy_above_hull_meV_per_atom": 43, "magnetic_order": "none"}, "notes_on_the_results": {"notes": ["The plasma frequency is 4.01 eV along a, 2.68 along b and 1.80 along c, with a root mean square of 2.97. On their own k-mesh, these sums have 0.35 states per eV and atom at the Fermi level.", "The resistivity times λ is 14.6 × 10⁻¹⁶ Ω m² along a, 29.7 along b and 53.0 along c, with a harmonic mean of 24.8."]}, "run_times": {"this_property": ["r²SCAN single point with band energies, 8 runs (28 atoms, 120 k-points): from 27 s (bands at 40 k-points) to 3.7 min (bands at 320 k-points) on 16 vCPUs (Intel Xeon), summing to 13 min.", "BoltzTraP2, band interpolation and Boltzmann transport, 4 runs (28 atoms, 14 bands): from 2 s (40 irreducible k-points) to 4 s (555 irreducible k-points) on 4 vCPUs (AMD EPYC), summing to 10 s.", "Together these used 3.4 vCPU-hours."]}}